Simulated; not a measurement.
{"material": "perovskite CaTiO₃ with 1 Hf for Ti in 8 formula units, stress-free", "wanted": "its permittivity, soft modes and gap, as a capacitor's dielectric", "series": ["perovskite ATiO₃ with 1 Hf for Ti in 8 formula units, stress-free: A changes", "perovskite CaTiO₃ with 1 M for Ti in 8 formula units, stress-free: M changes", "perovskite CaTiO₃ with n times 1 Hf for Ti, with its cations in a quasi-random order, stress-free: the share changes"], "method": "Plane-wave PAW DFT in VASP 6.6.1 (a patched build, r10), at 0 K and without spin, in a neutral periodic cell, Ca₈Ti₇HfO₂₄. It has a cutoff of 600 eV, mostly the GW potentials, a correction for Pulay stress, and 8 k-points, moved a quarter of a step off Γ. The learned potential PET-MAD searched for distortions from 34 shaken starts, and PBEsol relaxed its lowest minimum. Each functional relaxed the atoms and the lattice itself, and went on downhill wherever a vibration at Γ was unstable, alone or with a strain, whose stiffness was taken from the learned potential. So only distortions with this cell's period were tried. PBEsol then relaxed the cell again from forms in which some or all of its oppositely polarised chains of octahedra were made parallel. None ended in another form of this phase that was clearly lower. Force constants are by central differences: along all 117 directions in PBEsol, and along the soft and polar ones (17 in r²SCAN+rVV10 and 27 in the LDA) in the others, with PBEsol's between the rest. Optical permittivities and Born charges are by perturbation theory, which VASP doesn't have for meta-GGAs. So each permittivity that is labelled r²SCAN+rVV10 has that functional's structure and forces, but PBEsol's optical part and Born charges on that structure. For fields of 1 MV/cm, the atoms are relaxed at fixed strain under the field's forces on their zero-field Born charges, with the symmetry that the field leaves. Gaps are on a finer mesh through Γ. A hybrid's is for the r²SCAN+rVV10 structure, as PBEsol's gap there plus the hybrid's change from it on a coarse mesh. The dielectric-dependent hybrid is PBE0 with its share of exact exchange set to 1 over PBEsol's mean optical permittivity there.", "definitions": "Permittivities are relative and at fixed strain, for one domain with classical ions at 0 K, and have no part from moving walls, hopping defects or carriers. a, b and c are the conventional axes of the ideal perovskite structure, as this cell deforms them. Where it shears them, values along a, b and c are along the three perpendicular directions that lie nearest to them. A mean is a third of the trace. A numerical range is for every force constant being 0.1 eV/Å² stiffer or softer, and a permittivity is given as over a value where a direction that carries a dipole is too flat to resolve. The permittivity between two fields is the change in electric displacement over the change in field, each applied to the relaxed cell. An axis's soft mode is the lowest transverse vibration that gives at least a tenth of the ions' permittivity along it, or else the one that gives most. Where several give about a tenth, a slight change in the forces can change which that is. A negative frequency is an imaginary one. A polar distortion is one that allows a polarisation which the ions on their ideal sites wouldn't, and may be only a dopant's off-centring. Shifts are from the nearest ideal sites, less the anions' mean shift. Their polarisation has no part from the electrons, and includes that of the atoms that move around a dopant or vacancy, which isn't ferroelectricity. Space groups hold within 0.012 Å, and coordinations are Hoppe's effective ones. A cell's framework is the bonds of the cations on Ti's sites, up to 1.3 times each one's mean length. The cell counts as its phase while it keeps most of the ideal framework's bonds, gains few others, and keeps roughly its shape, so it may be tilted, distorted, or rebuilt around a dopant.", "known_errors": ["Against measurements, where the first method is judged by marks that were set beforehand. In these checks alone, a cell with any polar distortion counts as having a 1/ε of 0, since none of the measured crystals is ferroelectric.", "1/ε of titanates and KTaO₃ at room temperature, in r²SCAN+rVV10, PBEsol and the LDA: 5 values are off by a mean 46%, 61% and 32%, or with signs −43%, −61% and −12% (mark 20%). That misses. Scored again afterwards, with each polar cell's own permittivity: 5 values are off by a mean 36%, 42% and 32%, or with signs −33%, −41% and −12%.", "1/ε of rutile, titanates and BaZrO₃ under 50 K, in r²SCAN+rVV10, PBEsol and the LDA: 6 values are off by a mean 32%, 49% and 31%, or with signs −27%, −49% and −2.7% (mark 20%). That misses.", "1/ε between undoped oxides or their axes, in r²SCAN+rVV10, PBEsol and the LDA: 20 changes are off by 23%, 24% and 26% of their mean size (mark 50%); the sign is right in 20, 20 and 20 of 20 (mark 80%). That passes. Scored again afterwards, with each polar cell's own permittivity: 20 changes are off by 24%, 26% and 26% of their mean size; the sign is right in 20, 19 and 20 of 20.", "1/ε with doping or alloying, in rutile, perovskites and MgO, where Al in rutile has only a sign, in r²SCAN+rVV10, PBEsol and the LDA: 7 changes are off by 132%, 122% and 136% of their mean size (mark 50%); the sign is right in 8, 5 and 7 of 10 (mark 80%). That misses. Scored again afterwards, with each polar cell's own permittivity: 7 changes are off by 62%, 72% and 63% of their mean size; the sign is right in 8, 6 and 7 of 10.", "Whether a crystal, alloy or strained film is ferroelectric when cold, in r²SCAN+rVV10, PBEsol and the LDA: it's right in 17, 15 and 17 of 19 (mark 80%). That passes.", "SrTiO₃'s permittivity between ±1 MV/cm at room temperature, from a fit that is probably extrapolated, and which of two directions in rutile a field lowers more, in r²SCAN+rVV10, PBEsol and the LDA: 1 value is off by 39%, 54% and 17%, or with signs 39%, 54% and 17% (mark 30%); the sign is right in 1, 1 and 1 of 1 (mark 100%). That misses.", "Undoped oxides' soft modes at room temperature, in r²SCAN+rVV10, PBEsol and the LDA: 11 values are off by a mean 17%, 27% and 15%, or with signs −14%, −27% and −9% (mark 15%). That misses.", "Undoped oxides' lattice constants at room temperature, in r²SCAN+rVV10, PBEsol and the LDA: 12 values are off by a mean 0.2%, 0.3% and 1.2%, or with signs −0.2%, −0.3% and −1.2% (mark 0.5%). That passes.", "Undoped oxides' optical permittivity, which for the first method is PBEsol's on its structure, in r²SCAN+rVV10, PBEsol and the LDA: 7 values are off by a mean 15%, 16% and 15%, or with signs 15%, 16% and 15% (mark 10%). That misses.", "Undoped oxides' gaps, mostly optical ones, in HSE06, the dielectric-dependent hybrid, r²SCAN+rVV10, PBEsol and the LDA: 18 values are off by a mean 8%, 6%, 29%, 42% and 40%, or with signs −2.6%, 3.0%, −29%, −42% and −40% (mark 10%); 11 changes are off by 38%, 20%, 38%, 48% and 43% of their mean size (mark 50%); the sign is right in 10, 11, 10, 9 and 10 of 11 (mark 80%). That passes.", "Undoped CaTiO₃'s permittivity in r²SCAN+rVV10 is about 290 to 590 along its axes, against a measured 170 at room temperature (quoted by Železný and others).", "A ferroelectric cell's permittivity is that of one frozen domain. So a dopant or strain that makes it more polar can lower it here, and yet raise it at room temperature, by bringing the Curie point nearer. No such permittivity has a check against measurements.", "A finer k-mesh moved a soft mode's force constant by up to 0.1 eV/Å² in rutile, anatase and SrTiO₃, which is about 3% of a permittivity of 100, and 30% of one of 1,000. Equivalent axes can differ by as much. Four cases were repeated whole on finer meshes, which moved their gaps by under 1%.", "In the first 63 repeats in Quantum ESPRESSO, with other potentials, PBEsol's 1/ε differed by a median 3%. Soft crystals differed more: KTaO₃'s permittivity was about 330 here and 2,500 there, and BaO's 109 and 75.", "A doped cell is one arrangement, and not an average over them. So the arrangement, and the cell's shape, can decide the sign of a change, and of a trend with the share.", "The learned potential slightly favours polar forms. Of the first 135 cells that were searched again from another seed, two ended lower, by 1 and 4 meV per formula unit. "], "doubts": ["Some of these results are doubtful; see the notes after them."], "static_permittivity_along_a_b_c": {"r²SCAN+rVV10": [171, 128, 152], "PBEsol": [156, 122, 132], "LDA": [192, 172, 265]}, "mean_static_permittivity": {"r²SCAN+rVV10": 150, "PBEsol": 137, "LDA": 210}, "principal_static_permittivities": {"r²SCAN+rVV10": [123, 140, 188], "PBEsol": [114, 123, 173], "LDA": [167, 196, 267]}, "optical_permittivity_along_a_b_c": {"PBEsol on the r²SCAN+rVV10 structure": [5.9, 5.87, 5.91], "PBEsol": [5.86, 5.82, 5.87], "LDA": [5.99, 5.99, 6.03]}, "along a (the most polarisable axis in PBEsol)": {"static_permittivity's_numerical_range": {"r²SCAN+rVV10": [157, 188], "PBEsol": [144, 171], "LDA": [174, 214]}, "permittivity_between_fields_of_±1_MV_per_cm": {"r²SCAN+rVV10": 164, "PBEsol": 174, "LDA": 143}, "polarisation_gained_in_each_field_uC_per_cm2": {"r²SCAN+rVV10": [14.89, 14.04], "PBEsol": [15.84, 14.88], "LDA": [12.77, 12.32]}, "energy_stored_in_each_field_J_per_cm3": {"r²SCAN+rVV10": [5.42, 5.42], "PBEsol": [5.64, 5.68], "LDA": [4.88, 4.9]}}, "soft_mode_along_a_b_c_per_cm": {"r²SCAN+rVV10": [82, 82, 86], "PBEsol": [79, 79, 83], "LDA": [66, 83, 62]}, "its_share_of_the_ions'_permittivity": {"r²SCAN+rVV10": [0.3, 0.17, 0.29], "PBEsol": [0.12, 0.35, 0.33], "LDA": [0.15, 0.24, 0.55]}, "the_cell's_lowest_and_highest_optical_vibration_per_cm": {"PBEsol": [79, 814]}, "gap_eV": {"r²SCAN+rVV10": 2.93, "PBEsol": 2.55, "LDA": 2.41, "HSE06": 4.08, "dielectric-dependent hybrid": 4.08}, "dielectric-dependent_hybrid's_share_of_exact_exchange": 0.17, "space_group": {"r²SCAN+rVV10": "P1, with a polar distortion", "PBEsol": "P1, with a polar distortion", "LDA": "P1, with a polar distortion"}, "a_b_c_A": {"r²SCAN+rVV10": [3.824, 3.84, 3.837], "PBEsol": [3.819, 3.838, 3.834], "LDA": [3.78, 3.798, 3.795]}, "angles_deg": {"r²SCAN+rVV10": [88.9, 90.1, 90.1], "PBEsol": [88.8, 90.1, 90.1], "LDA": [88.6, 90.1, 90.0]}, "volume_per_formula_unit_A3": {"r²SCAN+rVV10": 56.34, "PBEsol": 56.18, "LDA": 54.46}, "mean_polar_shift_of_Ti_along_a_b_c_A": {"r²SCAN+rVV10": [-0.001, -0.042, 0.037], "PBEsol": [-0.001, -0.049, 0.046], "LDA": [-0.001, -0.026, 0.018]}, "polarisation_of_the_ions'_shifts_by_formal_charges_uC_per_cm2": {"r²SCAN+rVV10": 7.1, "PBEsol": 8.5, "LDA": 4.1}, "mean_angle_at_the_anions_that_join_octahedra_deg": {"r²SCAN+rVV10": 152.9, "PBEsol": 152.4, "LDA": 151.7}, "what_explains_them_in_r²SCAN+rVV10": {"by_element": {"Ca": {"mean_bond_A": 2.458, "shortest_bond_A": 2.293, "coordination": 7.4, "largest_shift_A": 0.29, "mean_PBEsol_born_charge_along_a_b_c_e": [2.41, 2.45, 2.46]}, "Ti": {"mean_bond_A": 1.954, "shortest_bond_A": 1.89, "coordination": 5.9, "largest_shift_A": 0.1, "mean_PBEsol_born_charge_along_a_b_c_e": [6.71, 6.56, 6.65]}, "Hf": {"mean_bond_A": 2.049, "shortest_bond_A": 2.046, "coordination": 6.0, "largest_shift_A": 0.01, "mean_PBEsol_born_charge_along_a_b_c_e": [6.28, 6.4, 6.28]}, "O": {"largest_shift_A": 0.54, "mean_PBEsol_born_charge_along_a_b_c_e": [-3.02, -3.0, -3.02]}}, "framework's_bonds": {"ideal": 48, "lost": 0, "new": 0}, "valence_edge": {"over_the_mean_potential_at_the_oxygen_cores_eV": 121.79, "elements'_shares": {"O": 0.95}}, "conduction_edge": {"over_the_mean_potential_at_the_oxygen_cores_eV": 124.72, "elements'_shares": {"Ti": 0.95}}}, "changes": {"from": "perovskite CaTiO₃, stress-free", "1000 over the mean static permittivity": {"r²SCAN+rVV10": 4.7, "PBEsol": 7.1, "LDA": -0.4, "methods_agree_on_the_sign": "no", "note": "In PBEsol this change is only an estimate, since a direction in the cell that it's compared with is too flat to resolve. With a force constant of 0.02 eV/Å² there, 1000 over that cell's permittivity is 0.2, but it could be from 0 to 0.9."}, "the permittivity between fields of ±1 MV/cm along the most polarisable axis": {"r²SCAN+rVV10": -27.0, "PBEsol": -34.0, "LDA": -6.0, "methods_agree_on_the_sign": "yes"}, "the gap, in eV": {"r²SCAN+rVV10": 0.09, "PBEsol": 0.12, "LDA": -0.01, "HSE06": 0.11, "dielectric-dependent hybrid": 0.22, "methods_agree_on_the_sign": "too close to tell"}}, "r²SCAN+rVV10_structure": {"cell_A": [[7.649, -0.003, -0.007], [-0.003, 7.68, 0.074], [-0.007, 0.074, 7.674]], "fractional_positions": {"Ca": "0.9969 0.9761 0.9780; 0.9974 0.9689 0.4797; 0.9949 0.4747 0.9871; 0.9959 0.4872 0.4696; 0.5020 0.0123 0.0322; 0.5061 0.0220 0.5135; 0.5016 0.5264 0.0212; 0.5047 0.5237 0.5255", "Ti": "0.2458 0.2426 0.2524; 0.2481 0.7422 0.2540; 0.2556 0.7530 0.7551; 0.7439 0.2514 0.2551; 0.7533 0.2408 0.7547; 0.7501 0.7494 0.2503; 0.7528 0.7426 0.7538", "Hf": "0.2498 0.2508 0.7487", "O": "0.2012 0.2050 0.0078; 0.0008 0.2248 0.3036; 0.2889 0.0008 0.2938; 0.3007 0.2990 0.4899; 0.9917 0.3133 0.7159; 0.2013 0.9938 0.7011; 0.2865 0.7978 0.9981; 0.9989 0.7943 0.2223; 0.2119 0.5035 0.2034; 0.2114 0.7054 0.4972; 0.9978 0.7174 0.7968; 0.2987 0.5089 0.7953; 0.7971 0.2127 0.9987; 0.5024 0.2754 0.1946; 0.7131 0.0003 0.2875; 0.7050 0.2899 0.4963; 0.5087 0.1910 0.7824; 0.7972 0.0024 0.7087; 0.7119 0.7914 0.9992; 0.5000 0.7072 0.2760; 0.7871 0.5018 0.2100; 0.7863 0.7114 0.4989; 0.4996 0.7851 0.7020; 0.7029 0.5035 0.7894"}}, "notes_on_the_results": {"doubts": ["The functionals differ more than twofold on the polarisation of its ions' shifts, so their static permittivities are for different states.", "In r²SCAN+rVV10, PBEsol and the LDA the cell is polar, so its permittivity may be a frozen ferroelectric's, and far from that at room temperature."]}, "run_times": ["a search with the learned potential PET-MAD, 3 runs (20 to 40 atoms): 56 to 255 s each on 16 vCPUs (AMD EPYC, Intel Xeon).", "PBEsol relaxation in VASP, 4 runs (40 atoms): 313 to 1,017 s each on 32 vCPUs (AMD EPYC).", "PBEsol forces on displaced atoms in VASP, 13 runs (40 atoms): 1,329 to 2,197 s each on 32 vCPUs (AMD EPYC, Intel Xeon).", "r²SCAN+rVV10 relaxation in VASP (40 atoms): 660 s on 32 vCPUs (AMD EPYC).", "PBEsol permittivity and Born charges by perturbation theory in VASP, 2 runs (40 atoms): 1,331 to 1,719 s each on 32 vCPUs (AMD EPYC).", "r²SCAN+rVV10 forces on displaced atoms in VASP, 6 runs (40 atoms): 1,076 to 1,831 s each on 32 vCPUs (AMD EPYC, Intel Xeon).", "r²SCAN+rVV10 relaxation under constant forces in VASP, 6 runs (40 atoms): 1,266 to 2,642 s each on 32 vCPUs (AMD EPYC, Intel Xeon).", "PBEsol relaxation under constant forces in VASP, 3 runs (40 atoms): 163 to 1,248 s each on 32 vCPUs (AMD EPYC, Intel Xeon).", "LDA relaxation in VASP (40 atoms): 763 s on 32 vCPUs (AMD EPYC).", "LDA forces on displaced atoms in VASP, 4 runs (40 atoms): 688 to 1,775 s each on 32 vCPUs (AMD EPYC, Intel Xeon).", "LDA permittivity and Born charges by perturbation theory in VASP (40 atoms): 2,998 s on 32 vCPUs (Intel Xeon).", "LDA relaxation under constant forces in VASP, 3 runs (40 atoms): 277 to 1,300 s each on 32 vCPUs (AMD EPYC, Intel Xeon).", "r²SCAN+rVV10 levels on a fine mesh in VASP (40 atoms): 893 s on 32 vCPUs (AMD EPYC).", "PBEsol levels on a fine mesh in VASP, 2 runs (40 atoms): 526 to 542 s each on 32 vCPUs (AMD EPYC).", "LDA levels on a fine mesh in VASP (40 atoms): 432 s on 32 vCPUs (AMD EPYC).", "HSE06 single point in VASP, 3 runs (20 to 40 atoms): 391 to 1,407 s each on 32 vCPUs (AMD EPYC).", "dielectric-dependent hybrid single point in VASP (40 atoms): 1,006 s on 32 vCPUs (AMD EPYC).", "PBEsol relaxation in VASP, 4 runs (20 atoms): 103 to 194 s each on 16 vCPUs (AMD EPYC, Intel Xeon).", "PBEsol forces on displaced atoms in VASP, 4 runs (20 atoms): 459 to 638 s each on 16 vCPUs (AMD EPYC, Intel Xeon).", "r²SCAN+rVV10 relaxation in VASP, 2 runs (20 atoms): 630 to 703 s each on 16 vCPUs (AMD EPYC).", "PBEsol permittivity and Born charges by perturbation theory in VASP, 2 runs (20 atoms): 519 to 872 s each on 16 vCPUs (AMD EPYC).", "r²SCAN+rVV10 forces on displaced atoms in VASP, 5 runs (20 atoms): 498 to 1,066 s each on 16 vCPUs (AMD EPYC, Intel Xeon).", "LDA relaxation in VASP, 2 runs (20 atoms): 141 to 231 s each on 16 vCPUs (AMD EPYC).", "LDA forces on displaced atoms in VASP, 4 runs (20 atoms): 151 to 623 s each on 16 vCPUs (AMD EPYC).", "PBEsol levels on a fine mesh in VASP, 2 runs (20 atoms): 107 to 204 s each on 16 vCPUs (AMD EPYC, Intel Xeon)."]}